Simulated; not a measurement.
{"formula": "ScAu4Al3", "space_group": "R-3m", "property": "orbital make-up of the electronic states", "method": {"name": "r²SCAN, with Löwdin's projections of the states", "program": "our DFT code", "known_error": "In our tests on 61 crystals, our DFT code and VASP agreed within 0.05 eV on a centre and 1 point on a share nine times in ten, but another choice of orbitals often changes a share by 10 to 60% of itself, and typically moves a centre by 0.1 eV, or by 0.3 for an early metal's d and 0.7 for a metal's p."}, "notes": ["Our DFT code projects the states on free atoms' orbitals, made orthogonal by Löwdin's method, and our own script averages over energy, so counts and shares are approximate.", "A shell's centre is the mean energy of the middle 80% of its filled states, over all its element's atoms, and its marks are the means around their 10% and 90% points. Its count includes its share of the bonds, so a formally empty shell has one too.", "Energies are from the Fermi level, and states are counted down to −12 eV, or −17 for Sc 3d and Al 3p. A shell may have gaps between its marks, so its centre is a mean and needn't be a level. Weight in a distant band can pull a mark far out, and the centre too.", "Densities of states are of both spins, and are converged to about 5%, except beside narrow peaks and in dips. Those at the Fermi level are averaged over about 0.1 eV, so beside a steep edge they take in its tail.", "The rest of the states lies in shells that aren't named, such as most elements' outer s, or in no orbital, as between the atoms. Most metals' empty p shells aren't projected on, so their neighbours' counts and shares take in part of that weight.", "The d shell of Sc is wide enough to take in part of the neighbours' states, so its weight in the filled states and at the Fermi level can be too high.", "These states are calculated without spin–orbit coupling, which would split Au 5d."], "structure": {"cell": {"a": 4.422, "c": 24.195}, "sites": [["Sc", "3a", 0, 0, 0], ["Au", "6c", 0, 0, 0.1294], ["Au", "6c", 0, 0, 0.39], ["Al", "3b", 0, 0, 0.5], ["Al", "6c", 0, 0, 0.2539]], "relaxed_in": "r²SCAN", "starting_structure": "a calculated one from the Alexandria database"}, "values": {"filled_shells": {"Sc 3d": {"electrons_per_atom": 2.0, "centre_eV": -2.26, "lower_mark_eV": -6.5, "upper_mark_eV": -0.2}, "Au 5d": {"electrons_per_atom": 9.6, "centre_eV": -5.66, "lower_mark_eV": -7.1, "upper_mark_eV": -4.0}, "Al 3p": {"electrons_per_atom": 2.4, "centre_eV": -4.43, "lower_mark_eV": -8.4, "upper_mark_eV": -0.7}}, "states_at_the_fermi_level_per_eV_per_atom": 0.39, "mean_states_per_eV_per_atom_in_ranges_from_the_fermi_level": {"−1.5 to 0 eV": 0.36, "−0.3 to 0 eV": 0.39, "0 to 0.3 eV": 0.34, "0 to 1.5 eV": 0.33}, "shares_at_the_fermi_level_percent": {"Al 3p": 34, "Sc 3d": 31, "Au 5d": 12, "the rest": 23}, "states_at_the_fermi_level_per_eV_per_atom_of_its_element": {"Sc 3d": 0.96, "Au 5d": 0.089, "Al 3p": 0.35}}, "ground_state": {"method": "r²SCAN", "program": "our DFT code", "energy_above_hull_meV_per_atom": 103, "magnetic_order": "none"}, "notes_on_the_results": {"notes": ["Within 1.5 eV of the Fermi level the density of states, per eV and atom and averaged over about 0.1 eV, is highest (0.43) at the upper end of that range. Within 1.5 eV of the Fermi level it is lowest (0.27) at +0.40 eV."]}, "run_times": {"this_property": ["Our DFT code, r²SCAN single point with density of states (8 atoms, 9×9×9 k-mesh, 17×17×17 k-mesh for the density of states): 20 s on 16 vCPUs (AMD EPYC)."]}}